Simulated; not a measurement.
{"formula": "ScNiRhAl", "space_group": "F-43m", "property": "relaxed structure and formation energy", "method": {"name": "r²SCAN", "program": "dft", "known_error": "On alloys and other crystals with few anions or none in our tests, it missed measured formation enthalpies by 0.05 eV per atom and volumes by 1.5% on average. Its competing phases and elements may have used any of our builds. Put on one zero, their energies agreed within 0.13 meV per atom in nine of ten, but about one magnetic run in fifty ended in another state."}, "notes": ["A learned potential took the relaxation's first steps, and DFT finished it. No distortion of lower symmetry was looked for, except any that an order of spins or orbitals brings, so the crystal may be unstable against one.", "The hull is built from a list of measured and predicted phases of these elements, in the same method. Most of those were relaxed by a learned potential and then loosely by DFT, which in a few left the potential's cell as it was.", "In our tests the cohesive energies of 22 transition metals missed by 0.4 eV per atom on average, and a compound carries its elements' errors in proportion.", "The states at the Fermi level are averaged over about 0.1 eV.", "The formation energy is relative to hcp Sc (ferromagnetic in r²SCAN, unlike the real metal; the moments lower that metal by about 40 meV per Sc atom), ferromagnetic fcc Ni, fcc Rh and fcc Al.", "Our list of phases has no other structure of this formula, so none was compared."], "caution": "Some of these results are doubtful; see the notes after them.", "values": {"formation_energy_eV_per_atom": -0.841, "energy_above_hull_meV_per_atom": 50, "cohesive_energy_eV_per_atom": 5.27, "band_gap_eV": 0.0, "states_at_fermi_level_per_eV_per_atom": 0.67, "unenhanced_sommerfeld_coefficient_mJ_per_K2_per_mol_of_atoms": 1.58, "density_g_per_cm3": 6.79, "volume_Å3_per_atom": 14.28, "magnetic_order": "none", "kind_of_order_is_decided_in_this_method": false, "list_of_orders": [{"order": "parallel spins (0.4 μB on Ni and 0.2 μB on Rh)", "energy_meV_per_magnetic_atom": 0}, {"order": "no moments", "energy_meV_per_magnetic_atom": 7.8}], "dimensions_of_bonding": 3, "is_polar": false, "nearest_neighbours_Å": {"Ni–Al": 2.65, "Sc–Ni": 2.65, "Sc–Rh": 2.65}, "neighbours": {"Sc": "4 Rh at 2.65 Å, 4 Ni at 2.65 Å and 6 Al at 3.06 Å", "Ni": "4 Sc at 2.65 Å, 4 Al at 2.65 Å and 6 Rh at 3.06 Å", "Rh": "4 Sc at 2.65 Å, 4 Al at 2.65 Å and 6 Ni at 3.06 Å", "Al": "4 Ni at 2.65 Å, 4 Rh at 2.65 Å and 6 Sc at 3.06 Å"}, "lowest_mixture_of_other_formulas": [{"formula": "ScNi2Al", "space_group": "Fm-3m", "share_of_atoms": 0.5, "formation_energy_eV_per_atom": -0.622, "structure_is_from": "the Materials Project"}, {"formula": "ScRh2Al", "space_group": "Fm-3m", "share_of_atoms": 0.5, "formation_energy_eV_per_atom": -1.161, "structure_is_from": "the Materials Project"}], "energy_above_that_mixture_meV_per_atom": 50}, "structure": {"cell": {"a": 6.114}, "sites": [["Sc", "4a", 0, 0, 0], ["Ni", "4c", 0.25, 0.25, 0.25], ["Rh", "4d", 0.75, 0.75, 0.75], ["Al", "4b", 0.5, 0.5, 0.5]], "relaxed_in": "r²SCAN", "before_relaxation": {"source": "a calculated one from the Open Quantum Materials Database", "space_group": "F-43m", "cell": {"a": 6.162}, "sites": [["Sc", "4a", 0, 0, 0], ["Ni", "4c", 0.25, 0.25, 0.25], ["Rh", "4d", 0.75, 0.75, 0.75], ["Al", "4b", 0.5, 0.5, 0.5]]}}, "notes_on_the_results": {"notes": ["The magnetic order is undecided, since the lowest states are too close to rank with confidence. One of them has a net moment of 0.5 μB per formula unit, and the values are for another.", "This is the lowest state found from seven collinear starts. The list's distances and energies, per Ni, are from rougher runs with fewer k-points, on the structure relaxed from parallel spins. With the two compared states relaxed and with the full k-points, this state lies 0.2 meV per Ni below parallel spins."]}, "run_times": {"relaxation_and_ground_state": ["The learned potential PET-OMat, first guess at the structure, which DFT may not use (4 atoms): 6 s on 4 vCPUs (AMD EPYC).", "r²SCAN single point, 7 runs: from 5 s (4 atoms, 8×8×8 k-mesh, light settings) to 22 s (8 atoms, 256 k-points, spin-polarised, light settings) on 4 vCPUs (AMD EPYC), summing to 77 s.", "r²SCAN relaxation, 2 runs (4 atoms): 13 s (9×9×9 k-mesh, spin-polarised, 4 steps) and 16 s (15×15×15 k-mesh, 5 steps) on 4 vCPUs (AMD EPYC).", "r²SCAN relaxation (4 atoms, 15×15×15 k-mesh, spin-polarised, 5 steps): 12 s on 16 vCPUs (AMD EPYC).", "r²SCAN single point, 2 runs (8 atoms, 256 k-points, spin-polarised, light settings): 19 to 22 s each on 4 vCPUs (AMD EPYC).", "r²SCAN single point with band energies (4 atoms, 9×9×9 k-mesh, bands at 132 k-points): 8 s on 4 vCPUs (AMD EPYC).", "Together these used 14 vCPU-minutes."]}}